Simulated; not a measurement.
{"formula": "LaIr5P2", "space_group": "Immm", "property": "electric field gradients and quadrupole couplings", "method": {"name": "r²SCAN", "program": "dft", "known_error": "These runs use's own PAW data, which differ from the ground state's."}, "notes": ["The gradients are for atoms at rest. Vzz is the tensor's principal value of largest size. A coupling is the size of eQVzz/h, for the isotope's tabulated quadrupole moment Q (Stone, IAEA, INDC(NDS)-0833, 2021). A site's number counts its element's sites in the structure's order.", "Spin–orbit coupling is left out, which can move the gradients at and beside Ir. In our tests it moved some heavy elements' by next to nothing, and Bi's in Bi₂Se₃ by over half."], "caution": "Some of these results are doubtful; see the notes after them.", "values": {"sites": {"La": {"Vzz_1e21_V_per_m2": 8.99, "asymmetry": 0.07, "isotope": "139La", "quadrupole_coupling_size_MHz": 44.8, "highest_NQR_line_MHz": 9.59}, "Ir1": {"Vzz_1e21_V_per_m2": 9.69, "asymmetry": 0.52, "Vzz_axis": "along b", "isotope": "191Ir", "quadrupole_coupling_size_MHz": 191, "highest_NQR_line_MHz": 99.7}, "Ir2": {"Vzz_1e21_V_per_m2": -9.46, "asymmetry": 0.0, "Vzz_axis": "towards a neighbouring P", "isotope": "191Ir", "quadrupole_coupling_size_MHz": 187, "highest_NQR_line_MHz": 93.3}, "P": {"Vzz_1e21_V_per_m2": 6.43, "asymmetry": 0.03}}}, "structure": {"cell": {"a": 3.978, "b": 6.832, "c": 9.378}, "sites": [["La", "2a", 0, 0, 0], ["Ir", "2d", 0.5, 0, 0.5], ["Ir", "8l", 0, 0.2029, 0.3515], ["P", "4j", 0.5, 0, 0.2557]], "relaxed_in": "r²SCAN", "starting_structure": "a calculated one from the Alexandria database"}, "ground_state": {"method": "r²SCAN", "program": "dft", "energy_above_hull_meV_per_atom": 0, "magnetic_order": "none"}, "notes_on_the_results": {"notes": ["By Löwdin's projections in the DFT code, Ir1's d orbitals hold 7.99 electrons, and dxy + dx²−y² − (dxz + dyz)/2 − dz² is −0.21, with z along the axis of Vzz; Ir2's d orbitals hold 8.03 electrons, and dxy + dx²−y² − (dxz + dyz)/2 − dz² is +0.10, with z along the axis of Vzz. These counts move charge from anions to cations, so they compare only between sites with like neighbours, and to about 0.03 electron. A positive imbalance makes Vzz more positive, but uneven p orbitals, which aren't counted, often outweigh it.", "The gradient at Ir1 and Ir2 is less sure than the known error says.", "At La and P, a coarser mesh of k-points may change the gradient by up to a quarter, or by 0.04 × 10²¹ V/m² where it is small."]}, "run_times": {"this_property": ["r²SCAN single point with electric field gradients (8 atoms, 3,600 k-points): 1.7 min on 4 vCPUs (Intel Xeon).", "r²SCAN single point with electric field gradients on a coarser k-mesh as a check (8 atoms, 1,536 k-points): 38 s on 4 vCPUs (Intel Xeon).", "r²SCAN single point (8 atoms, 720 k-points): 31 s on 4 vCPUs (AMD EPYC).", "Together these used 11 vCPU-minutes."]}}